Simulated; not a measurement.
{"formula": "Cs2SrPu3O12", "space_group": "R-3m", "property": "magnetic ground state among collinear orders", "method": {"name": "r²SCAN", "program": "dft", "known_error": "On compounds of Ce, Yb and the actinides in our tests, it told rightly whether a magnet has a net moment or is an antiferromagnet in 29 of 41, and gave moments to 30 of 43 that have no magnetic order."}, "notes": ["The moments are spins alone, and a site's is that within a sphere whose radius is about 0.4 of its atom's shortest bond.", "A label such as O1 counts that element's sites, in the structure's order.", "The values with spin–orbit coupling rest on a further run, with no atom moved and the spins started along c. All the others leave it out. A small change in an actinide's spin doesn't show that the coupling matters little.", "A partly filled 5f shell has several states in r²SCAN, and a calculation can end in one that is up to 0.1 eV per atom above the lowest, with another gap and another ranking of the magnetic orders.", "The moments on plutonium are the spins alone, without the orbital moment, which opposes the spin and is usually as large or larger. The real moments on plutonium, and their order, may be quite different, or they may vanish.", "r²SCAN puts the filled 5f levels of plutonium too high and the empty ones too low, so the real gap may be much wider than r²SCAN's, as it was by 1.5 to 2 eV in our tests of three dioxides.", "With spin–orbit coupling a gap in r²SCAN is usually too narrow, so it needn't be nearer the real one than the gap without."], "caution": "Some of these results are doubtful; see the notes after them.", "structure": {"cell": {"a": 8.096, "c": 17.434}, "sites": [["Cs", "6c", 0, 0, 0.3906], ["Sr", "3a", 0, 0, 0], ["Pu", "9d", 0.5, 0, 0.5], ["O", "18h", 0.1248, 0.8752, 0.159], ["O", "18h", 0.1692, 0.8308, 0.9386]], "relaxed_in": "r²SCAN", "starting_structure": "a calculated one from the Alexandria database"}, "values": {"magnetic_order": "antiferromagnetic", "kind_of_order_is_decided_in_this_method": true, "net_moment_μB_per_formula_unit": 0.0, "site_moments_μB": {"Pu": [1.7, -1.7, 1.04, -1.04], "O1": [0.07, -0.07, 0.0], "O2": [0.09, -0.09, 0.05, -0.05]}, "with_spin_orbit": {"sizes_of_spin_moments_μB": {"Pu": {"from": 0.98, "to": 1.58}}}, "without_it_on_the_same_k_points": {"sizes_of_spin_moments_μB": {"Pu": {"from": 1.04, "to": 1.7}}}, "list_of_orders_from_another_structure_or_filling": [{"order": "spins opposed in 2/3 of the Pu–Pu pairs at 4.04 Å, 2/3 at 6.26 Å and 2/3 at 6.99 Å", "energy_meV_per_magnetic_atom": -3.1}, {"order": "spins opposed in 2/3 of the Pu–Pu pairs at 4.04 Å, 1/3 at 6.26 Å and 2/3 at 6.99 Å", "energy_meV_per_magnetic_atom": -3.0}, {"order": "spins opposed in none of the Pu–Pu pairs at 4.04 Å, all at 6.26 Å and none at 6.99 Å", "energy_meV_per_magnetic_atom": -0.1}, {"order": "parallel spins", "energy_meV_per_magnetic_atom": 0}, {"order": "the ground state's order (spins opposed in 2/3 of the Pu–Pu pairs at 4.04 Å, 1/3 at 6.26 Å and 1/3 at 6.99 Å)", "energy_meV_per_magnetic_atom": 11.7}]}, "ground_state": {"method": "r²SCAN", "program": "dft", "energy_above_hull_meV_per_atom": 38}, "notes_on_the_results": {"notes": ["By their coarse meshes of k-points, the list's energies can be several meV off.", "The runs in the list of orders had another structure, spin state or filling of the orbitals than the ground state, so their energies don't measure the coupling of its spins.", "Spins are opposed in 2/3 of the Pu–Pu pairs at 4.05 Å. The spins form (110) layers 2.0 Å apart, two up and two down. The pairs that O bridges at over 140° are Pu–O–Pu at 4.05 Å (147°), 2/3 opposed.", "This is the lowest state found from six collinear starts. The list's distances and energies, per Pu, are from rougher runs with fewer k-points, on the structure to which parallel spins first relaxed. With the two compared states relaxed and with the full k-points, this state lies 6.2 meV per Pu below parallel spins. The order that is lowest in the list has no final run to set against this one, so the pattern of the opposed spins is in doubt. The list leaves out the state without moments, which lies at +582.", "Parallel spins gain 52 meV per Pu by a distortion that changes the crystal's symmetry, to which an opposed order led, and the comparison allows for that. Much of that gain may come from another filling of the f orbitals, and not from the atoms' moves.", "In its magnetic order, a distortion strains the crystal by up to 1.5% and shifts atoms by up to 0.08 Å, which is averaged out in the structure that is given. Before that averaging, 2/3 of Pu has 6 O (2 at 1.84, 2 at 2.04 and 2 at 2.11 Å) and 1/3 has 6 O (2 at 1.82 and 4 at 2.19 Å).", "The ground state's band edges weren't searched for again with spin–orbit coupling, so its gap with that may be too wide."]}}